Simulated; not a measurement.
{"material": "I4/mmm Pt₂Si(112) on Pm-3m ScRh₃(110)", "family": "joints between two conductors", "design": {"substrate": "ScRh3", "film": "Pt2Si", "fit": 1}, "method": "One abrupt interface between two stoichiometric slabs in vacuum, at 0 K, with the film strained to the substrate. Indices are on the axes of each space group's standard setting. Each crystal was relaxed beforehand in r²SCAN+rVV10 in VASP. The learned potential PET-MAD ranked its faces and endings, and with D3 chose the arrangement, and but for magnetic metals and some other magnets set the film's thinning and inner displacements and each slab's far face, which DFT holds as they are. r²SCAN+rVV10 in our DFT code (PAW, 480 eV, dipole correction) relaxed up to 6 Å on each side of the interface, and the same atoms of each slab alone, for up to three pairs of endings. The values are those of the pair with the highest work of separation less the cost of its two cuts, which is the potential's less what the bare slabs gain in DFT.", "check_against_measurements": {"summary": "The works were compared with published values for 30 pairs. The 6 pairs of solid elements, whose values rest on estimated surface energies, were 0.27 J/m² off (root mean square), but the 24 of a metal on a carbide, nitride or boride, mostly measured as liquid drops and then raised by 28% (the median by which the solid metals' calculated surface energies exceed their liquids' measured surface tensions), were 1.3 J/m² too high on average, and their differences hardly beat predicting none (1.15 against 1.26 J/m²). The work functions of 41 faces, nearly all of elements, were 0.31 eV off, and 0.11 eV too low on average. Works between other compounds, and the distance, are unchecked. About a fifth of the library was added after this comparison: most of its magnets, ordered alloys and semimetals, every crystal of over 24 atoms, and those with Pr, Nd or a noble gas.", "properties": {"work of separation": {"bar": "missed, with an error in a change of 1.18 J/m², against a bar of 0.45 and 1.44 for predicting no change", "least_change_taken_as_resolved": "1.45 J/m²"}, "contact potential": {"bar": "missed, with an error in a change of 0.41 eV, against a bar of 0.30 and 0.82 for predicting no change", "least_change_taken_as_resolved": "0.45 eV"}}}, "warnings": ["Nothing tests how far the two crystals would react in time, or whether this interface could be grown. Other faces, endings or oxygen contents can give very different values."], "substrate": {"formula": "ScRh3", "space_group": "Pm-3m", "lattice_lengths_A": [3.891, 3.891, 3.891], "face": "(110)", "cells_in_the_ending": 1, "outer_planes_before_relaxing": "Rh₂, ScRh at 1.4 Å, Rh₂ at 2.8 Å", "on_the_relaxed_bare_face": "each element's outermost atom lies at a depth of 0.0 Å for Rh and 1.2 Å for Sc", "bare_work_function_eV": 4.45}, "film": {"formula": "Pt2Si", "space_group": "I4/mmm", "lattice_lengths_A": [3.938, 3.938, 5.954], "face": "(112)", "cells_in_the_ending": 1, "outer_planes_before_relaxing": "Pt₂Si, Pt₂Si at 2.0 Å", "on_the_relaxed_bare_face": "each element's outermost atom lies at a depth of 0.0 Å for Si and 0.1 Å for Pt", "note": "The lattice lengths are the unstrained crystal's, and the bare levels the strained film's.", "bare_work_function_eV": 5.42}, "fit": "1 cell of Pt₂Si(112) on 1 of ScRh₃(110), with [11-1] along [001], in 21.4 Å² and 38 atoms; the film is strained by −1.2% and −4.5% in the plane and +3.2% along its normal", "values": {"work_of_separation_J_per_m2": 4.3, "shortest_distance_across_A": 2.35, "contact_potential_eV": 0.97}, "standard_errors": {"work_of_separation_J_per_m2": 0.15, "contact_potential_eV": 0.31, "shortest_distance_across_A": 0.06}, "definitions": {"work_of_separation_J_per_m2": "The energy to part the interface into two relaxed slabs, with the film still strained.", "shortest_distance_across_A": "The shortest distance between an atom of the substrate and one of the film.", "contact_potential_eV": "The film's work function less the substrate's, on the bare faces that join.", "standard_errors": "Rough allowances for tied endings, a field in a slab, charge in r²SCAN's bands or a semimetal's gap on the k-mesh. They aren't statistical, and leave out the method's own error."}, "search": ["the learned potential PET-MAD, with D3's dispersion, relaxed 32 placings of 2 pairs of endings, and has a work of separation of 4.53 J/m² for this one", "ScRh₃ ends, before relaxing and in one cell of its face, in Rh₂, ScRh at 1.4 Å, Rh₂ at 2.8 Å", "Pt₂Si ends, before relaxing and in one cell of its face, in Pt₂Si, Pt₂Si at 2.0 Å"], "other_endings": ["in the same DFT with ScRh₃ ending in ScRh, Rh₂ at 1.4 Å, ScRh at 2.8 Å, which ranks 0.30 J/m² behind: contact potential +1.59 eV and work of separation 4.00 J/m², with a bare work function of 3.83 eV for ScRh₃ and Si–Rh nearest across (its joined cell's furthest atom, of Si, moved 0.31 Å)", "another pair of endings ties with the first, in this ranking or in the potential's alone, so its values could have come first"], "bonding": "shortest distance across 2.35 Å (Si–Rh, the film's atom first); contacts within 1.17 times their covalent radii and 0.7 Å of both atoms' shortest: Si–Rh 9.3 per nm² at 2.35 Å, Pt–Rh 18.7 per nm² at 2.72 Å, Pt–Sc 9.3 per nm² at 3.36–3.37 Å", "structure": {"cell_A": [[3.891, 0.0, 0.0], [0.0, 5.503, 0.0], [0.0, 0.0, 38.4]], "symbols": "Sc Rh Rh Rh Sc Rh Rh Rh Sc Rh Rh Rh Sc Rh Rh Rh Sc Rh Rh Rh Pt Pt Si Pt Pt Si Pt Pt Si Pt Pt Si Pt Pt Si Pt Pt Si", "substrate_atoms": 20, "positions_from_the_learned_potential_A": [[0.01, 2.75, 7.0], [0.0, 5.5, 7.03], [1.95, 4.14, 8.27], [1.95, 1.36, 8.27], [0.0, 0.0, 9.69], [0.0, 2.75, 9.62], [1.95, 1.38, 11.02], [1.95, 4.12, 11.02], [0.0, 2.75, 12.39], [0.0, 0.0, 12.39], [1.95, 4.13, 13.77], [1.95, 1.38, 13.77], [0.0, 0.01, 15.15], [0.0, 2.75, 15.14], [1.95, 1.39, 16.5], [1.94, 4.11, 16.49], [3.89, 2.75, 17.92], [3.89, 0.0, 17.92], [1.94, 4.22, 19.15], [1.94, 1.28, 19.15], [2.01, 1.37, 31.32], [2.01, 4.13, 31.33], [0.07, 5.5, 31.4], [0.05, 4.14, 29.25], [0.05, 1.36, 29.25], [1.99, 2.75, 29.35], [1.96, 1.39, 27.2], [1.96, 4.1, 27.2], [0.02, 5.5, 27.21], [0.0, 4.14, 25.14], [0.0, 1.35, 25.14], [1.95, 2.75, 25.13], [1.94, 1.39, 23.09], [1.94, 4.11, 23.09], [3.89, 5.5, 23.04], [3.89, 4.16, 21.03], [3.89, 1.35, 21.03], [1.94, 2.75, 20.99]], "relaxed_positions_A": [[0.01, 2.75, 7.0], [0.0, 5.5, 7.03], [1.95, 4.14, 8.27], [1.95, 1.36, 8.27], [0.0, 0.0, 9.69], [0.0, 2.75, 9.62], [1.95, 1.38, 11.02], [1.95, 4.12, 11.02], [0.0, 2.75, 12.39], [0.0, 0.0, 12.39], [1.95, 4.13, 13.77], [1.95, 1.38, 13.77], [-0.0, 0.0, 15.16], [-0.0, 2.75, 15.14], [1.95, 1.41, 16.49], [1.95, 4.1, 16.49], [3.89, 2.75, 17.99], [3.89, -0.0, 17.86], [1.94, 4.24, 19.15], [1.94, 1.26, 19.15], [2.01, 1.37, 31.35], [2.0, 4.13, 31.35], [0.06, 5.5, 31.43], [0.04, 4.14, 29.28], [0.04, 1.36, 29.28], [1.99, 2.75, 29.38], [1.95, 1.39, 27.23], [1.95, 4.11, 27.23], [0.01, 5.5, 27.24], [0.0, 4.14, 25.16], [0.0, 1.36, 25.16], [1.95, 2.75, 25.15], [1.95, 1.39, 23.1], [1.95, 4.11, 23.1], [3.89, 5.5, 23.06], [3.89, 4.15, 21.05], [3.89, 1.36, 21.05], [1.94, 2.75, 20.97]], "largest_force_eV_per_A": 0.034}, "run_times": ["structure search with the learned potential PET-MAD and D3 (38 atoms): 161 s on 16 vCPUs (AMD EPYC).", "r²SCAN+rVV10 relaxation of a slab in our DFT code, 5 runs (18 to 38 atoms): 35 to 142 s each on 16 vCPUs (Intel Xeon).", "r²SCAN+rVV10 single point of a slab in our DFT code, 5 runs (18 to 38 atoms): 17 to 65 s each on 16 vCPUs (AMD EPYC, Intel Xeon)."]}